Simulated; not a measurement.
{"formula": "LiAt·H2O", "space_group": "Pmma", "property": "refractive index and optical absorption", "method": {"name": "r²SCAN+rVV10 by independent particles, moved to HSE06's gap, without excitons, local fields, phonons or spin–orbit coupling", "program": "dft", "known_error": "In our tests on 54 crystals with direct gaps over 1.2 eV, it missed the refractive index measured below the gap by 3% on average, while Abbe numbers were about a quarter too high, and absorption near the edge was often only half the measured."}, "notes": ["Local fields would lower the index and the absorption most for light polarised perpendicular to its layers. In our tests on four layered semiconductors, that index less the one within the layers was 0.2 to 0.6 too high, so a large birefringence may be half the real one, and a small one many times too small or of the wrong sign. If p, d or f levels of At form a band edge, spin–orbit coupling mixes them, which can shrink the spread between polarisations.", "The onsets share the error of HSE06's gap. We have no test against measurement on compounds of Po or At, and in our tests on 56 of Tl, Pb or Bi, HSE06 without spin–orbit coupling missed the measured gap by 0.5 eV on average, and was usually too wide.", "The remaining notes are on the crystal's structure and ground state.", "Nearly all the compounds of At from which the hull is built are copies of like elements' compounds, so a missing competing phase is likelier than usual.", "Spin–orbit coupling, left out unless a result names it, is strong in At. In our r²SCAN tests it raised four astatides' formation energies by 0.2 eV per At atom, lowered KAtF₄'s by as much, and narrowed the astatides' gaps by up to 0.9 eV.", "The gap in r²SCAN+rVV10 is typically 20 to 30% too narrow, by our tests.", "With spin–orbit coupling a gap in r²SCAN+rVV10 is usually too narrow, so it needn't be nearer the real one than the gap without."], "caution": "Some of these results are doubtful; see the notes after them.", "structure": {"cell": {"a": 6.39, "b": 4.431, "c": 5.748}, "sites": [["Li", "2a", 0, 0, 0], ["O", "2e", 0.25, 0, 0.2246], ["H", "4k", 0.25, 0.1727, 0.3305], ["At", "2f", 0.25, 0.5, 0.7372]], "relaxed_in": "r²SCAN+rVV10", "starting_structure": "a guess, made by putting other elements into another crystal's structure, with its cell estimated from like compounds, by learned potentials and a fit to DFT's volumes"}, "values": {"refractive_index_at_long_wavelengths": 1.95, "electronic_permittivity": 3.79, "refractive_index_at_589_nm": 2.01, "refractive_index_at_589_nm_by_polarisation": {"along a": 1.97, "along b": 2.01, "along c": 2.05}, "birefringence_at_long_wavelengths": 0.074, "birefringence_at_589_nm": 0.08, "abbe_number": 21, "onset_of_direct_absorption_at_1_per_μm_eV": 3.83, "onset_above_band_gap_eV": 0.34, "onset_of_direct_absorption_at_10_per_μm_eV": 4.62, "direct_absorption_at_589_nm_per_μm": 0, "efficiency_of_an_ideal_solar_cell_0.5_μm_thick_by_direct_absorption_percent": 0.2}, "ground_state": {"method": "r²SCAN+rVV10", "program": "dft", "energy_above_hull_meV_per_atom": 0, "magnetic_order": "none"}, "notes_on_the_results": {"notes": ["Every transition is moved up by 0.40 eV, which makes the least direct gap 3.75 eV, as in HSE06. The band gap in HSE06 is 3.49 eV, and without phonons nothing is absorbed between the two.", "The transition across r²SCAN+rVV10's least direct gap, at Γ, is allowed: its Kane energy 2|p|²/m is 3.46 eV, as a mean over polarisations (10 along a, 0.00 along b and 0.00 along c). That is summed over the 2 transitions within about 0.03 eV of the lowest.", "Some polarisation reaches 1 per μm at 3.76 eV, and at 4.30 eV all of them do, a spread of 0.54 eV. By axis, it is first reached at 3.76 eV along a, 4.30 eV along b and 3.97 eV along c.", "Up to 11 eV, the mean ε₂, smoothed by 0.1 eV, has peaks of 7.1 at 7.1 eV and 6.7 at 8.4 eV.", "Spin–orbit coupling, which is left out, narrows the least direct gap by 0.81 eV, and may move the onsets by as much. A solar cell's efficiency could be far from this one."]}, "run_times": {"this_property": ["HSE06 single point with band energies (10 atoms, 54 k-points, bands at 4 k-points): 18 s on 16 vCPUs (Intel Xeon).", "r²SCAN+rVV10 single point with independent-particle optics, 2 runs (10 atoms, 120 k-points): 17 s (1 k-point for the optics, 18 empty bands) and 3.6 min (34 empty bands, k·p interpolation between the k-points) on 4 vCPUs (Intel Xeon).", "Together these used 20 vCPU-minutes."]}}